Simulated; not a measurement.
{"formula": "TlBaCeBr6", "space_group": "P-31c", "property": "magnetic ordering temperature, exchange couplings and magnons", "method": {"name": "r²SCAN+U (U = 1 eV on Ce) fit to collinear orders' energies, with a classical Monte Carlo", "program": "The DFT code and UppASD 6.0.2", "known_error": "Our tests had too few crystals with such spins to give its error."}, "notes": ["These values belong to the calculated collinear order, which may well not be the real one, and another order would have others.", "The couplings are from the energies of collinear orders, with the relaxed crystal held. 9 runs were made, in cells of up to 36 atoms. The k-meshes have 9 to 18 points.", "The remaining notes are on the crystal's structure and ground state.", "In our tests on UO₂, CeO₂ and CeF₃, the gap in r²SCAN+U was about 1 to 3 eV too narrow (against the measured gaps in Chen and Kaltsoyannis, J. Phys. Chem. C 126, 11426, 2022; Lukens et al., Chemical Science, 2023; and Itoh et al., Journal of Luminescence, 2009).", "r²SCAN+U can choose the wrong magnetic order, or give one to a crystal that really has none."], "caution": "Some of these results are doubtful; see the notes after them.", "values": {"curie_temperature_K": null}, "structure": {"cell": {"a": 8.079, "c": 13.365}, "sites": [["Tl", "2b", 0, 0, 0], ["Ba", "2c", "1/3", "2/3", 0.25], ["Ce", "2d", "2/3", "1/3", 0.25], ["Br", "12i", 0.0284, 0.3719, 0.6271]], "relaxed_in": "r²SCAN+U (U = 1 eV on Ce)", "starting_structure": "a calculated one from the Alexandria database"}, "ground_state": {"method": "r²SCAN+U", "program": "dft", "energy_above_hull_meV_per_atom": 62, "magnetic_order": "ferromagnetic", "kind_of_order_is_decided_in_this_method": false}, "notes_on_the_results": {"notes": ["The fit is too poor for any of the figures below to be given as a value. Such a misfit comes from couplings of more than two spins, from orbitals that are filled differently in different orders, or from longer couplings than could be fitted.", "They are fitted to E = −Σ J e·e over pairs of unit vectors, so a positive J favours parallel spins. There are 2 couplings, out to 8.1 Å, which take in those of longer bonds. Of the couplings, 1 is too small to tell from none, and taken as none. The fit misses the energies by 0.00 meV per spin, where those energies span 0.01 meV per spin. The spins are Ce 1.0 μB, by the orders' net moments. Spin–orbit coupling is left out, and the functional describes the f moments of Ce badly, so what follows may be far from the truth.", "No coupling reaches 0.01 meV, so its spins are as good as free, and there are no values.", "The remaining notes are on the crystal's structure and ground state.", "The magnetic order is undecided, since the lowest states are too close to rank with confidence. The spins lie 8.1 Å or more apart and hardly couple, so they would be paramagnetic at all but the lowest temperatures."]}, "run_times": {"this_property": ["r²SCAN+U single point, 2 runs (18 atoms, 18 k-points, spin-polarised): 30 to 37 s each on 4 vCPUs (AMD EPYC).", "r²SCAN+U single point, 7 runs (36 atoms, spin-polarised): from 19 s to 2.1 min (both of those: 9 k-points) on 16 vCPUs, summing to 6.7 min.", "Together these used 1.9 vCPU-hours."]}}